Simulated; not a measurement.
{"formula": "AgPuTeSe", "space_group": "C2/m", "property": "relaxed structure and formation energy", "method": {"name": "r²SCAN+rVV10", "program": "dft", "known_error": "On compounds of Pa to Cm in our tests, with or without rVV10, it missed over 50 measured formation enthalpies by 0.07 to 0.08 eV per atom and 147 volumes by 2.2% on average."}, "notes": ["A learned potential took the relaxation's first steps, and DFT finished it. No distortion of lower symmetry was looked for, except any that an order of spins or orbitals brings, so the crystal may be unstable against one.", "The values with spin–orbit coupling rest on a further run, with no atom moved and the spins started along c. All the others leave it out. With Pa to Cm we haven't tested the coupling's effect on the formation energy against measurement, and it can differ much between functionals and between programs.", "The hull is built from a list of measured and predicted phases of these elements, in the same method. Most of those were relaxed by a learned potential and then loosely by DFT, which in a few left the potential's cell as it was.", "In our tests the cohesive energies of 22 transition metals missed by 0.4 eV per atom on average, and a compound carries its elements' errors in proportion.", "In our tests the cohesive energies of Th to Cm missed by up to 1 eV per atom.", "The density takes Pu's mass number as 244.", "Our list of phases has no other structure of this formula, so none was compared.", "A partly filled 5f shell has several states in r²SCAN, and a calculation can end in one that is up to 0.1 eV per atom above the lowest, with another gap and another ranking of the magnetic orders. An order of the 5f electrons can distort a crystal far more here than it really does: in our tests it strained a cubic one by 3.5%.", "The moments on plutonium are the spins alone, without the orbital moment, which opposes the spin and is usually as large or larger. The real moments on plutonium, and their order, may be quite different, or they may vanish. With five 5f electrons plutonium's real moment is about 1 μB at most, and with six it is zero, so a larger spin here doesn't mean a larger real moment.", "Plutonium has no stable isotope, so this crystal is radioactive.", "r²SCAN+rVV10 can choose the wrong magnetic order, or give one to a crystal that really has none."], "caution": "Some of these results are doubtful; see the notes after them.", "structure": {"cell": {"a": 8.036, "b": 4.737, "c": 11.727, "beta": 99.95}, "sites": [["Ag", "4i", 0.2386, 0, 0.0783], ["Pu", "4i", 0.3774, 0, 0.6694], ["Te", "4i", 0.0841, 0, 0.8369], ["Se", "4i", 0.3061, 0, 0.41]], "relaxed_in": "r²SCAN+rVV10", "before_relaxation": {"source": "a calculated one from the Alexandria database", "space_group": "R-3m", "cell": {"a": 4.677, "c": 34.996}, "sites": [["Ag", "6c", 0, 0, 0.193], ["Pu", "6c", 0, 0, 0.3887], ["Te", "6c", 0, 0, 0.1104], ["Se", "6c", 0, 0, 0.3034]]}}, "values": {"formation_energy_eV_per_atom": -1.08, "energy_above_hull_meV_per_atom": 54, "cohesive_energy_eV_per_atom": 4.1, "band_gap_eV": 0.32, "gap_is_direct": false, "least_direct_gap_eV": 0.49, "density_g_per_cm3": 8.44, "volume_Å3_per_atom": 27.48, "magnetic_order": "antiferromagnetic", "kind_of_order_is_decided_in_this_method": false, "net_moment_μB_per_formula_unit": 0.0, "formation_energy_with_spin_orbit_eV_per_atom": -1.048, "band_gap_with_spin_orbit_eV": 0.34, "dimensions_of_bonding": 3, "is_polar": false, "nearest_neighbours_Å": {"Ag–Te": 2.85, "Pu–Se": 2.86}, "neighbours": {"Ag": "4 Te (2 at 2.85, 1 at 2.89 and 1 at 2.93 Å) and 2 Ag at 3.02 Å [AgTe₄ tetrahedron, angles 94 to 116°]", "Pu": "4 Se (3 at 2.86 and 1 at 3.00 Å) and 3 Te (1 at 3.32 and 2 at 3.33 Å)", "Te": "4 Ag (2 at 2.85, 1 at 2.89 and 1 at 2.93 Å) and 3 Pu (1 at 3.32 and 2 at 3.33 Å)", "Se": "4 Pu (3 at 2.86 and 1 at 3.00 Å)"}, "shortest_distances_of_other_pairs_Å": {"Ag–Pu": 3.89}, "lowest_mixture_of_other_formulas": [{"formula": "Pu2Se3", "space_group": "Pnma", "share_of_atoms": 0.417, "formation_energy_eV_per_atom": -1.929, "structure_is_from": "the Materials Project"}, {"formula": "Ag2Te", "space_group": "P2_1/c", "share_of_atoms": 0.25, "formation_energy_eV_per_atom": -0.081, "structure_is_from": "the Materials Project"}, {"formula": "PuTe2", "space_group": "P4/nmm", "share_of_atoms": 0.25, "formation_energy_eV_per_atom": -1.239, "structure_is_from": "the Materials Project"}, {"formula": "Ag", "share_of_atoms": 0.083}], "energy_above_that_mixture_meV_per_atom": 54}, "notes_on_the_results": {"notes": ["The crystal's relaxation began in space group R-3m with 8 atoms in the primitive cell, and didn't keep that symmetry.", "Through its 4 Te, Ag shares edges with 3 Ag and 3 Pu, and corners with 6 Ag (Ag–Te–Ag 107 to 112°) and 6 Pu. Through its 3 Te and 4 Se, Pu shares edges with 3 Ag and 9 Pu, and corners with 6 Ag.", "The formation energy is relative to fcc Ag, distorted δ-Pu (not its usual form, antiferromagnetic in r²SCAN+rVV10, unlike the real metal), trigonal Te and trigonal Se.", "The magnetic order is undecided, since the lowest states are too close to rank with confidence.", "The starting structure's symmetry leaves electrons in a partly filled degenerate level, so strains that split it were tried too, and led to this state.", "Spin–orbit coupling, which the search of orders leaves out, splits an f shell's levels by itself, so the real crystal may gain nothing by distorting.", "Its gap is called direct or indirect in the zone of the magnetic cell, which is twice as large as the crystal's primitive cell and folds its bands. r²SCAN puts the filled 5f levels of plutonium too high and the empty ones too low, so the real gap may be much wider than r²SCAN's.", "Spin–orbit coupling changes the gap by at most a third, and on average narrows the direct gaps by under a third of the least one, so the bands are taken not to be inverted by it. Its band edges weren't searched for again with spin–orbit coupling, so its gap with that may be too wide."]}, "run_times": {"relaxation_and_ground_state": ["The learned potential PET-OMat, first guess at the structure, which DFT may not use (8 atoms): 11 s on 4 vCPUs (Intel Xeon).", "r²SCAN+rVV10 single point, 6 runs (8 atoms, spin-polarised): from 53 s to 2.5 min (both of those: 100 k-points, light settings) on 4 vCPUs (Intel Xeon), summing to 9.6 min.", "r²SCAN+rVV10 single point, 23 runs (spin-polarised): from 15 s (8 atoms, 392 k-points, light settings) to 9.5 min (32 atoms, 64 k-points) on 16 vCPUs (Intel Xeon), summing to 42 min.", "r²SCAN+rVV10 single point (32 atoms, 128 k-points, spin-polarised, light settings): 15 min on 32 vCPUs (Intel Xeon).", "r²SCAN+rVV10 relaxation, 6 runs (spin-polarised): from 3.1 min (8 atoms, 242 k-points, 7 steps) to 34 min (32 atoms, 24 k-points, 13 steps) on 16 vCPUs (Intel Xeon), summing to 80 min.", "r²SCAN+rVV10 single point with band energies, 3 runs (16 atoms, spin-polarised): from 70 s (27 k-points, bands at 12 k-points) to 2.0 min (96 k-points, bands at 86 k-points) on 16 vCPUs (Intel Xeon), summing to 4.8 min.", "r²SCAN+rVV10+SOC single point with band energies (16 atoms, 27 k-points, bands at 12 k-points): 47 min on 16 vCPUs (Intel Xeon).", "Together these used 55 vCPU-hours."]}}